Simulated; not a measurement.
{"formula": "Ca4RuN4", "space_group": "P-1", "property": "dielectric response", "method": {"name": "r²SCAN perturbation theory, at 0 K", "program": "dft", "known_error": "In our tests against measurements, in r²SCAN, electronic permittivities were typically 5% off (81 crystals)."}, "caution": "Some of these results are doubtful; see the notes after them.", "structure": {"cell": {"a": 6.022, "b": 6.035, "c": 8.573, "alpha": 87.48, "beta": 70.16, "gamma": 69.34}, "sites": [["Ca", "2i", 0.0612, 0.2338, 0.4317], ["Ca", "2i", 0.1908, 0.2265, 0.0192], ["Ca", "2i", 0.2689, 0.7166, 0.1533], ["Ca", "2i", 0.4289, 0.2926, 0.6209], ["Ru", "2i", 0.382, 0.8003, 0.7564], ["N", "2i", 0.1708, -0.0002, 0.6614], ["N", "2i", 0.2695, 0.554, 0.8907], ["N", "2i", 0.3008, 0.4828, 0.3829], ["N", "2i", 0.4206, 0.0232, 0.2018]], "relaxed_in": "r²SCAN", "starting_structure": "a calculated one from the Materials Project"}, "values": {"static_permittivity": null, "electronic_permittivity": null, "ionic_permittivity": null, "refractive_index": null, "principal_refractive_indices": null, "birefringence": null, "reflectance_below_the_gap": null, "electronic_polarisability_Å3_per_formula_unit": null, "static_permittivity_tensor": null, "electronic_permittivity_tensor": null, "born_charges_e": null, "infrared_active_frequencies_cm-1": null, "permittivity_that_each_adds": null, "other_optical_frequencies_cm-1": null, "highest_polar_longitudinal_frequency_cm-1": null}, "ground_state": {"method": "r²SCAN", "program": "dft", "energy_above_hull_meV_per_atom": 95, "magnetic_order": "none"}, "notes_on_the_results": {"notes": ["The k-mesh may be coarse for the vibrations. It wasn't refined further, since a small error in their forces would change the static permittivity by under 4%.", "The numbers that follow are only as calculated, and are too unsure to count as results. In r²SCAN the gap is only 0.09 eV, under our limit of 0.1 eV, below which the response to a field may not be converged.", "Electronic permittivity ε∞, with the ions held: principal values of 10.59, 14.55 and 17.15, with a mean of 14.10. Well below the gap and above the vibrations, the mean gives a refractive index of 3.754, and the birefringence is 0.887. The least direct gap is only 0.35 eV in r²SCAN, whose gaps are usually too narrow, so the electronic permittivity and the figures that grow with it may be too large. In our tests r²SCAN's ε∞ was 7% above measurement in GaAs, but 29% in Cu₂O, whose band edge has d states.", "Born charges in e, as means over directions, with their range over an element's sites: Ca +2.20 to +2.57, Ru −0.59, N −2.54 to −2.07.", "Static permittivity, with the ions free and the cell held: principal values of 21.2, 23.5 and 25.9, with a mean of 23.5. Of the 9.43 that the ions add to the mean permittivity, 1.70 comes from the vibration at 162 cm⁻¹ (kinetic energy 53% Ca, 29% Ru and 18% N) and 1.37 from that at 180 cm⁻¹ (58% Ca, 25% Ru and 17% N). The polar vibrations' mean frequency, weighted by what each adds and taken over inverse squares, is 220 cm⁻¹.", "Optical vibrations at Γ, without the longitudinal shift, run from 123 to 750 cm⁻¹, and number 51. The lowest optical vibration's kinetic energy is 65% Ca, 19% Ru and 16% N, and the highest one's 95% N. With the field that a long polar wave brings, the highest frequency in any direction is 752 cm⁻¹.", "The remaining notes are on the crystal's structure and ground state.", "In r²SCAN, a gap as narrow as this crystal's is often half the real one, or less."]}, "run_times": {"this_property": ["r²SCAN DFPT Γ-point phonons, permittivity and Born charges with their ground state (18 atoms, 144 k-points, further k-points of its own for the field's response): 4.6 min on 16 vCPUs (Intel Xeon)."]}}